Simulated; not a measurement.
{"formula": "Cs2Pd3US6", "space_group": "Fmmm", "property": "electric field gradients and quadrupole couplings", "method": {"name": "r²SCAN+rVV10", "program": "dft", "known_error": "In our tests on 74 crystals, none a known magnet or with a U, 83 quadrupole couplings lay typically 10% from the measured ones, but small ones can be far off, and in four salts with nearly degenerate d orbitals Fe's Mössbauer splittings were mostly 1.6 to 3 times too large."}, "notes": ["The gradients are for atoms at rest. Vzz is the tensor's principal value of largest size. A coupling is the size of eQVzz/h, for the isotope's tabulated quadrupole moment Q (Stone, IAEA, INDC(NDS)-0833, 2021). A site's number counts its element's sites in the structure's order.", "Spin–orbit coupling is left out, which can move the gradients at and beside U. In our tests it moved some heavy elements' by next to nothing, and Bi's in Bi₂Se₃ by over half.", "The gradients are those of the magnetic state, whose order, uneven filling of the orbitals or slight distortion can give a site a gradient or an asymmetry that the structure's symmetry forbids. Where it makes a site's atoms differ, the largest is given. An NQR line leaves out the hyperfine field of that order, which would split it.", "The remaining notes are on the crystal's structure and ground state.", "A partly filled 5f shell has several states in r²SCAN, and a calculation can end in one that is up to 0.1 eV per atom above the lowest, with another gap and another ranking of the magnetic orders.", "The ground state's moments on uranium are the spins alone, without the orbital moments that spin–orbit coupling brings. The real moments on uranium, and their order, may be quite different, or they may vanish.", "r²SCAN puts the filled 5f levels of uranium too high and the empty ones too low, so the real gap may be much wider than r²SCAN's.", "The ground state's two gaps alone don't show whether spin–orbit coupling has inverted the bands.", "r²SCAN+rVV10 can choose the wrong magnetic order, or give one to a crystal that really has none."], "caution": "Some of these results are doubtful; see the notes after them.", "structure": {"cell": {"a": 9.768, "b": 15.107, "c": 16.97}, "sites": [["Cs", "8f", 0.25, 0.25, 0.25], ["Cs", "8h", 0, 0.2037, 0], ["Pd", "8g", 0.3249, 0, 0], ["Pd", "16n", 0.162, 0, 0.1581], ["U", "8i", 0, 0, 0.3326], ["S", "16m", 0, 0.1051, 0.2006], ["S", "32p", 0.1914, 0.1068, 0.3997]], "relaxed_in": "r²SCAN+rVV10", "starting_structure": "a measured one from the Crystallography Open Database"}, "values": {"sites": {"Cs1": {"Vzz_1e21_V_per_m2": 2.58, "asymmetry": 0.9, "isotope": "133Cs", "quadrupole_coupling_size_MHz": 0.214, "highest_NQR_line_MHz": 0.042}, "Cs2": {"Vzz_1e21_V_per_m2": 2.46, "asymmetry": 0.46, "isotope": "133Cs", "quadrupole_coupling_size_MHz": 0.204, "highest_NQR_line_MHz": 0.043}, "Pd1": {"Vzz_1e21_V_per_m2": null}, "Pd2": {"Vzz_1e21_V_per_m2": null}, "U": {"Vzz_1e21_V_per_m2": null}, "S1": {"Vzz_1e21_V_per_m2": -10.4, "asymmetry": 0.09, "Vzz_axis": "at 82° to its shortest bond (to Pd)", "isotope": "33S", "quadrupole_coupling_size_MHz": 17.4, "highest_NQR_line_MHz": 8.73}, "S2": {"Vzz_1e21_V_per_m2": -10.8, "asymmetry": 0.09, "Vzz_axis": "at 82° to its shortest bond (to Pd)", "isotope": "33S", "quadrupole_coupling_size_MHz": 18.2, "highest_NQR_line_MHz": 9.11}}}, "ground_state": {"method": "r²SCAN+rVV10", "program": "dft", "energy_above_hull_meV_per_atom": 0, "magnetic_order": "ferromagnetic", "kind_of_order_is_decided_in_this_method": false}, "notes_on_the_results": {"notes": ["In 10²¹ V/m², Vzz comes out as +3.65 (asymmetry 0.94) at Pd1 and +3.54 (asymmetry 0.86) at Pd2. That isn't given as a value, since it's what is left of large parts that cancel, on which our codes have disagreed.", "In 10²¹ V/m², Vzz comes out as −7.3 (asymmetry 0.17) at U. That isn't given as a value, since the f shell may be partly filled, and this calculation can't be relied on for which of its orbitals are filled.", "By Löwdin's projections, S1's p orbital along the axis of Vzz holds 1.64 electrons, and the two across it 1.44 each on average; S2's p orbital along the axis of Vzz holds 1.63 electrons, and the two across it 1.44 each on average. These counts move charge from anions to cations, so they compare only between sites with like neighbours, and to about 0.03 electron. In our tests an imbalance of under 0.2 electron followed the gradient poorly.", "Where the asymmetry is near 1, Vzz's sign and axis say little.", "The remaining notes are on the crystal's structure and ground state.", "The magnetic order is undecided, since the lowest states are too close to rank with confidence.", "The gap depends on the order: in r²SCAN+rVV10 and on the same k-points, another state, with opposed spins and no net moment, has a gap that is 0.21 eV wider."]}, "run_times": {"this_property": ["r²SCAN+rVV10 single point with electric field gradients (24 atoms, 72 k-points, spin-polarised): 91 s on 16 vCPUs (AMD EPYC).", "r²SCAN+rVV10 single point (24 atoms, 72 k-points, spin-polarised): 2.9 min on 16 vCPUs (AMD EPYC).", "Together these used 71 vCPU-minutes."]}}